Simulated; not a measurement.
{"formula": "EuFeOSe", "space_group": "P4/nmm", "property": "orbital make-up of the electronic states", "method": {"name": "r²SCAN, with Löwdin's projections of the states", "program": "our DFT code", "known_error": "In our tests on 61 crystals, our DFT code and VASP agreed within 0.05 eV on a centre and 1 point on a share nine times in ten, but another choice of orbitals often changes a share by 10 to 60% of itself, and typically moves a centre by 0.1 eV, or by 0.3 for an early metal's d and 0.7 for a metal's p."}, "notes": ["Our DFT code projects the states on free atoms' orbitals, made orthogonal by Löwdin's method, and our own script averages over energy, so counts and shares are approximate.", "A shell's centre is the mean energy of the middle 80% of its filled states, over all its element's atoms, and its marks are the means around their 10% and 90% points. Its count includes its share of the bonds, so a formally empty shell has one too.", "What a shell has below the lowest energy that is counted, as in the 2s bands of N, O and F, is left out, so its count can be short.", "Energies are from the Fermi level, and states are counted down to −12 eV. A shell may have gaps between its marks, so its centre is a mean and needn't be a level. Weight in a distant band can pull a mark far out, and the centre too.", "Densities of states are of both spins, and are converged to about 5%, except beside narrow peaks and in dips. Those at the Fermi level are averaged over about 0.1 eV, so beside a steep edge they take in its tail.", "The rest of the states lies in shells that aren't named, such as most elements' outer s, or in no orbital, as between the atoms. Most metals' empty p shells aren't projected on, so their neighbours' counts and shares take in part of that weight.", "The d shell of Eu is wide enough to take in part of the neighbours' states, so its weight in the filled states and at the Fermi level can be too high.", "These states are calculated without spin–orbit coupling, which would split Eu 4f and Se 4p.", "The remaining notes are on the crystal's structure and ground state.", "r²SCAN can make the volume of a compound of divalent Eu 5% too small. It also binds trivalent Eu too weakly, by about 0.6 eV for each Eu atom beyond its usual error, in our test against measurement.", "In square sheets of Fe in tetrahedra, r²SCAN gives moments that are too large, and often a gap. Real crystals with such sheets are mostly metals, with smaller moments or, as in FeSe and LiFeAs, no magnetic order.", "r²SCAN can give a metal moments that are too large, or that the real one lacks, and can choose the wrong order.", "r²SCAN puts the magnetic metals Cr, Fe and Co too low in energy beside many of their compounds, so this crystal's energy above the hull may be too high."], "caution": "The crystal's structure or ground state is in some doubt; see the notes after the results.", "values": {"filled_shells": {"Eu 5d": {"electrons_per_atom": 1.2, "centre_eV": -3.71, "lower_mark_eV": -5.2, "upper_mark_eV": -1.5}, "Eu 4f": {"electrons_per_atom": 6.4, "centre_eV": -0.87, "lower_mark_eV": -1.6, "upper_mark_eV": -0.4}, "Fe 3d": {"electrons_per_atom": 6.6, "centre_eV": -2.91, "lower_mark_eV": -5.0, "upper_mark_eV": -0.6}, "O 2p": {"electrons_per_atom": 4.7, "centre_eV": -3.26, "lower_mark_eV": -4.2, "upper_mark_eV": -2.0}, "Se 4p": {"electrons_per_atom": 4.7, "centre_eV": -4.11, "lower_mark_eV": -5.8, "upper_mark_eV": -1.4}}, "states_at_the_fermi_level_per_eV_per_atom": 0.9, "mean_states_per_eV_per_atom_in_ranges_from_the_fermi_level": {"−1.5 to 0 eV": 1.47, "−0.3 to 0 eV": 0.89, "0 to 0.3 eV": 0.73, "0 to 1.5 eV": 0.35}, "shares_at_the_fermi_level_percent": {"Eu 4f": 48, "Fe 3d": 37, "O 2p": 4, "Se 4p": 4, "Eu 5d": 3, "the rest": 5}, "states_at_the_fermi_level_per_eV_per_atom_of_its_element": {"Eu 5d": 0.1, "Eu 4f": 1.71, "Fe 3d": 1.34, "O 2p": 0.14, "Se 4p": 0.14}}, "structure": {"origin_choice": 2, "cell": {"a": 3.928, "c": 9.228}, "sites": [["Eu", "2c", 0.25, 0.25, 0.3746], ["Fe", "2a", 0.75, 0.25, 0], ["O", "2b", 0.75, 0.25, 0.5], ["Se", "2c", 0.25, 0.25, 0.8272]], "relaxed_in": "r²SCAN", "starting_structure": "a guess, made by putting other elements into another crystal's structure, and relaxing or resizing it with learned potentials"}, "ground_state": {"method": "r²SCAN", "program": "our DFT code", "energy_above_hull_meV_per_atom": 51, "magnetic_order": "ferrimagnetic"}, "notes_on_the_results": {"notes": ["Within 1.5 eV of the Fermi level the density of states, per eV and atom and averaged over about 0.1 eV, is highest (3.11) at −1.15 eV. It stays above half of that from −1.28 to −0.98 eV. Within 1.5 eV of the Fermi level it is lowest (0.059) at +0.55 eV.", "The remaining notes are on the crystal's structure and ground state.", "Its Eu has a moment of about 6 μB, which marks it as trivalent, or nearly so. The real trivalent ion has no moment in its ground state, since its orbital moment, which is left out here, cancels its spin. r²SCAN also puts its one empty majority-spin 4f level at or just above the Fermi level, which closes any real gap or makes it far too narrow.", "r²SCAN puts europium's filled 4f states too high, which often closes a gap, and then makes its magnetic order unreliable."]}, "run_times": {"this_property": ["Our DFT code, r²SCAN single point with density of states (8 atoms, 324 k-points, 2,023-point k-mesh for the density of states, spin-polarised): 48 s on 16 vCPUs (Intel Xeon)."]}}